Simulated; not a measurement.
{"formula": "Sc2NbCo2", "space_group": "Immm", "property": "magnetic ordering temperature, exchange couplings and magnons", "method": {"name": "r²SCAN linear response, with a classical Monte Carlo", "program": "The DFT code and UppASD 6.0.2"}, "notes": ["The spins are turned slightly, with all the electrons free to relax, and the energy is mapped on E = −Σ J e·e over pairs of unit vectors, so a positive J favours parallel spins.", "The model leaves out anisotropy, which can hold a collinear order against a small gain.", "The Curie–Weiss temperature is much rougher than an ordering temperature, and can have the wrong sign where couplings compete.", "A coupling's neighbours are the number of such pairs that an atom of its first site has, on average.", "The remaining notes are on the crystal's structure and ground state.", "r²SCAN puts the magnetic metals Cr, Fe and Co too low in energy beside many of their compounds, so one that has been made can seem unstable, most of all where that element is among its competing phases."], "caution": "Some of these results are doubtful; see the notes after them.", "values": {"neel_temperature_K": null, "mean_field_temperature_K": null, "curie_weiss_temperature_K": 40, "model_keeps_the_order": false, "magnon_bandwidth_meV": null, "mean_spins_by_hirshfeld_partitioning_μB": {"Co": 0.55}, "chief_couplings": [{"pair": "Co–Co", "distance_Å": 2.24, "neighbours": 1, "spins": "parallel", "J_meV": 15.4}, {"pair": "Co–Co", "distance_Å": 2.98, "neighbours": 1, "spins": "parallel", "J_meV": 6.5}, {"pair": "Co–Co", "distance_Å": 3.83, "neighbours": 2, "spins": "opposed", "J_meV": 0.12}, {"pair": "Co–Co", "distance_Å": 4.65, "neighbours": 4, "spins": "half opposed", "J_meV": -0.33}, {"pair": "Co–Co", "distance_Å": 4.85, "neighbours": 2, "spins": "opposed", "J_meV": -5.8}, {"pair": "Co–Co", "distance_Å": 5.22, "neighbours": 2, "spins": "parallel", "J_meV": 2.8}, {"pair": "Co–Co", "distance_Å": 5.32, "neighbours": 4, "spins": "opposed", "J_meV": 0.49}, {"pair": "Co–Co", "distance_Å": 5.32, "neighbours": 4, "spins": "parallel", "J_meV": 0.36}, {"pair": "Co–Co", "distance_Å": 7.46, "neighbours": 1, "spins": "parallel", "J_meV": -1.7}]}, "structure": {"cell": {"a": 3.828, "b": 5.221, "c": 8.44}, "sites": [["Sc", "4i", 0, 0, 0.294], ["Nb", "2b", 0, 0.5, 0.5], ["Co", "4g", 0, 0.2852, 0]], "relaxed_in": "r²SCAN", "starting_structure": "a calculated one from the Alexandria database"}, "ground_state": {"method": "r²SCAN", "program": "dft", "energy_above_hull_meV_per_atom": 125, "magnetic_order": "antiferromagnetic", "kind_of_order_is_decided_in_this_method": false}, "notes_on_the_results": {"notes": ["The state that began with all its spins parallel has moments of quite other sizes, and lies 1.9 meV per spin above this order in r²SCAN, which is far less than in the model. So its spins don't follow the model, and none of these values can be relied on.", "In this calculation it is a metal. The spins of Co are given the atoms' own moments, by Hirshfeld's partitioning, since the DFT code's figure for the moment that turns with each is much smaller, or of the other sign. The magnons depend on that choice, and are rough.", "All of one atom's couplings add up to: Co +34.3 meV. In such a sum each counts as positive where it favours this order. The model fades them out between 12 and 24 Å, and each sum is of the faded ones, though the chief couplings are given whole. In the model, parallel spins lie 12 meV per spin above this order, with the structure held.", "Cooled in UppASD, the model ends in a spiral or canted state, 0.62 meV per spin below this order. That gain is 3.5% of the cooled state's energy. In that state the Co–Co pairs at 4.85 Å that are opposed in this order have a mean cosine of −0.71, and the Co–Co pairs at 7.66 Å that are parallel in this order have a mean cosine of 0.00.", "In a classical Monte Carlo (UppASD) the cooled state orders at 68 K, against 140 K in mean field. Since that state isn't the collinear order that was calculated, neither of its temperatures is given as a value. Couplings from small turns may not hold so far from the calculated order, so they suggest only that turning some spins would lower it. Moments this small change their size as they turn, which the model leaves out, so the temperatures may be wrong by a factor of two or more.", "The response is on a k-mesh of 540 points, with a smearing of 0.1 eV.", "A metal's distant couplings converge slowly. In our test on 142 metals of up to 16 atoms, by the force theorem, a k-mesh 1.5 times as fine, with the couplings faded out by 36 Å, changed the mean-field temperature by a median 1%. It changed those stiffnesses and magnon speeds that we would give as values by a median 3%, and one in ten by over 14%, and it reversed the order's stability against small turns in 9 of the metals.", "The remaining notes are on the crystal's structure and ground state.", "The magnetic order is undecided, since the lowest states are too close to rank with confidence. DFT often gives a metal weak moments that the real one lacks, so this one's may not be real."]}, "run_times": {"this_property": ["r²SCAN single point (10 atoms, 100 k-points, spin-polarised, light settings): 19 s on 4 vCPUs (Intel Xeon).", "r²SCAN single point with exchange couplings (10 atoms, 540 k-points, spin-polarised): 17 min on 16 vCPUs (Intel Xeon).", "UppASD, classical Heisenberg Monte Carlo temperature scan with the model's ground state (4 spins and 2,756 couplings per cell, supercells of some thousands of spins): 7.2 min on 4 vCPUs (AMD EPYC).", "Together these used 5.0 vCPU-hours."]}}